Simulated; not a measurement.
{"material": "amorphous AlGaO₃ on monolayer MoTe₂", "family": "amorphous insulators on monolayer channels", "design": {"channel": "MoTe2", "host": "Al", "guest": "Ga", "share": 0.5, "nitrogen": 0}, "what": "one cell of amorphous AlGaO₃", "formula": "Al25Ga25O75", "method": "Quenched from the melt with the learned potential PET-MAD, which also gave the vibrations, and relaxed with its cell in r²SCAN (our DFT code). The gap with vibrations is from one snapshot, so its difference from the gap at rest is noisy. A gap is at Γ. It passes over one filled level for every 20 anions, and up to as many empty ones that are spread over fewer than ten atoms. The optical permittivity is from r²SCAN in VASP.", "check_against_measurements": {"summary": "This method failed its check, against 20 barriers for holes by photoemission on MoS₂ and WS₂ of one or more layers. A change of insulator was 1.31 eV off (root mean square), where 0.5 was allowed and predicting no change gives 1.28. The values were 1.0 eV off, and the worst, one each of TiO₂ and ZnO, 2.5 eV. Three changes of channel on silica were 0.95 eV off, against 0.57. Six conduction edges by internal photoemission were from 0.4 eV too low to 1.4 eV too high. These figures are from before hydrogen was tethered to the anions in the melt. The channel's gap, which the barrier for electrons subtracts, is unchecked, as are the density, the permittivity and the bonds.", "properties": {}}, "caveats": ["By our own rule, a cell is partly crystallised if its cations' strongest Bragg peak is over half a perfect crystal's. Glassy ones have 0.15 to 0.4 of it, and some lie between.", "The hybrid's gaps of these glasses can miss those of real films by about 2 eV either way. Silica's is 9.9 eV against a measured 8.9 (Afanas'ev and Stesmans, 2000)."], "quench_ps": 14.7, "partly_crystallised": false, "density_g_cm3": 3.503, "optical_permittivity_zz": 2.712, "gap_ev": {"r2scan": 3.258, "hse06": 4.384, "dielectric_dependent_pbe0": 6.306, "dielectric_dependent_pbe0_with_vibrations": 6.24}, "cations": {"Al": {"anions_around": 4.12, "median_bond_angstrom": 1.776}, "Ga": {"anions_around": 4.32, "median_bond_angstrom": 1.88}}, "largest_force_left_ev_angstrom": 0.044, "structure_from_learned_potential": {"lattice_angstrom": [[11.979, 0.0, 0.0], [0.0, 11.979, 0.0], [0.0, 0.0, 11.979]], "sites_fractional": [["Al", 0.5326, 0.1064, 0.3544], ["O", 0.6945, 0.2277, 0.8125], ["O", 0.623, 0.5742, 0.8127], ["O", 0.6214, 0.1132, 0.4734], ["Al", 0.5673, 0.6931, 0.7563], ["O", 0.0408, 0.7943, 0.2441], ["O", 0.7933, 0.2609, 0.5467], ["Al", 0.5424, 0.5835, 0.1731], ["O", 0.8392, 0.0567, 0.4294], ["Ga", 0.6542, 0.1292, 0.9188], ["Ga", 0.3147, 0.5846, 0.7198], ["O", 0.0495, 0.6936, 0.4603], ["O", 0.2418, 0.1816, 0.2417], ["Al", 0.5373, 0.2912, 0.1441], ["O", 0.1794, 0.3579, 0.8394], ["Ga", 0.1609, 0.942, 0.6058], ["O", 0.8517, 0.8352, 0.5506], ["O", 0.8588, 0.9039, 0.8082], ["O", 0.2417, 0.6498, 0.5987], ["O", 0.6314, 0.9875, 0.8444], ["O", 0.0519, 0.1204, 0.0967], ["Al", 0.9843, 0.0498, 0.4391], ["O", 0.1771, 0.9167, 0.045], ["Ga", 0.3342, 0.9202, 0.0361], ["O", 0.3957, 0.5914, 0.1778], ["Al", 0.9394, 0.2976, 0.5358], ["O", 0.6757, 0.4513, 0.3736], ["O", 0.732, 0.2305, 0.3067], ["Ga", 0.7874, 0.2488, 0.1588], ["O", 0.2508, 0.4303, 0.2136], ["Al", 0.7237, 0.9193, 0.7503], ["Ga", 0.9785, 0.6721, 0.3243], ["O", 0.8107, 0.1094, 0.9581], ["Al", 0.9717, 0.3944, 0.2827], ["Al", 0.1052, 0.8993, 0.3307], ["O", 0.3092, 0.51, 0.0058], ["Ga", 0.0586, 0.6554, 0.812], ["Al", 0.2531, 0.3892, 0.548], ["O", 0.931, 0.8908, 0.0604], ["O", 0.33, 0.4385, 0.6761], ["Al", 0.56, 0.9835, 0.5412], ["Ga", 0.0296, 0.374, 0.7916], ["Ga", 0.7034, 0.5848, 0.938], ["O", 0.4344, 0.6792, 0.6826], ["O", 0.0188, 0.6477, 0.6646], ["Al", 0.1513, 0.1579, 0.584], ["O", 0.2218, 0.0638, 0.5009], ["Al", 0.0959, 0.1548, 0.2306], ["O", 0.1332, 0.4633, 0.5211], ["Ga", 0.7501, 0.3349, 0.4166], ["O", 0.0473, 0.0398, 0.3067], ["O", 0.0567, 0.8652, 0.6938], ["O", 0.1686, 0.6705, 0.1015], ["O", 0.8976, 0.3549, 0.158], ["Ga", 0.0701, 0.8026, 0.0787], ["O", 0.627, 0.0332, 0.2618], ["Ga", 0.4908, 0.9281, 0.802], ["O", 0.3832, 0.2248, 0.8186], ["Al", 0.2933, 0.3132, 0.7561], ["O", 0.6125, 0.8637, 0.4634], ["O", 0.0298, 0.0402, 0.9043], ["O", 0.9815, 0.3467, 0.6591], ["Al", 0.3534, 0.7419, 0.5669], ["O", 0.3966, 0.7848, 0.0381], ["Al", 0.7593, 0.0832, 0.307], ["O", 0.9071, 0.3747, 0.4117], ["Ga", 0.7626, 0.1125, 0.5665], ["Al", 0.5947, 0.7764, 0.9929], ["O", 0.0243, 0.1774, 0.5055], ["O", 0.4468, 0.0136, 0.4292], ["O", 0.6039, 0.6528, 0.2853], ["O", 0.4756, 0.9419, 0.6542], ["O", 0.9367, 0.3065, 0.8967], ["O", 0.8363, 0.6428, 0.3316], ["O", 0.2456, 0.9061, 0.3248], ["O", 0.5216, 0.1179, 0.0014], ["O", 0.3981, 0.0116, 0.1468], ["O", 0.0801, 0.4469, 0.05], ["O", 0.0206, 0.5124, 0.8609], ["O", 0.74, 0.7439, 0.9421], ["O", 0.3765, 0.9821, 0.8921], ["Ga", 0.9288, 0.4236, 0.0074], ["Ga", 0.872, 0.8167, 0.9352], ["O", 0.6175, 0.8907, 0.0731], ["Ga", 0.1761, 0.4849, 0.9288], ["Ga", 0.9153, 0.0464, 0.0511], ["Ga", 0.986, 0.9993, 0.7623], ["O", 0.0783, 0.2923, 0.2888], ["O", 0.8415, 0.1005, 0.183], ["O", 0.8107, 0.5113, 0.0064], ["Ga", 0.9846, 0.7833, 0.5798], ["Ga", 0.7152, 0.783, 0.551], ["O", 0.2849, 0.8703, 0.5578], ["O", 0.6585, 0.6533, 0.494], ["O", 0.5253, 0.436, 0.164], ["O", 0.4792, 0.1942, 0.2473], ["O", 0.2133, 0.6129, 0.8335], ["O", 0.6696, 0.7865, 0.6996], ["O", 0.2242, 0.2696, 0.633], ["O", 0.6944, 0.9933, 0.6265], ["O", 0.395, 0.2935, 0.0885], ["Al", 0.353, 0.1593, 0.1505], ["Al", 0.3896, 0.1294, 0.9219], ["O", 0.0319, 0.5312, 0.2697], ["O", 0.6626, 0.2577, 0.0794], ["Ga", 0.5473, 0.734, 0.4056], ["O", 0.0496, 0.9192, 0.4762], ["Al", 0.3737, 0.4422, 0.1268], ["O", 0.4061, 0.7224, 0.4373], ["Al", 0.111, 0.5984, 0.5548], ["Al", 0.7119, 0.589, 0.3716], ["Ga", 0.8421, 0.2008, 0.8275], ["Al", 0.2277, 0.3179, 0.3064], ["O", 0.012, 0.7424, 0.9312], ["O", 0.8839, 0.1096, 0.7056], ["O", 0.3005, 0.3337, 0.426], ["O", 0.5231, 0.7872, 0.862], ["O", 0.2707, 0.1249, 0.0141], ["Al", 0.3113, 0.964, 0.4383], ["O", 0.1195, 0.0655, 0.6926], ["Ga", 0.3212, 0.6609, 0.0653], ["O", 0.5909, 0.6361, 0.0458], ["Ga", 0.5529, 0.0093, 0.1258], ["Al", 0.14, 0.0567, 0.9968], ["Ga", 0.1415, 0.5292, 0.1643]]}, "structure_after_r2scan": {"lattice_angstrom": [[12.116, -0.016, -0.281], [-0.016, 11.926, -0.062], [-0.281, -0.062, 11.874]], "sites_fractional": [["Al", 0.5306, 0.1035, 0.3567], ["O", 0.6898, 0.2297, 0.8135], ["O", 0.6261, 0.5744, 0.8123], ["O", 0.6171, 0.1166, 0.4796], ["Al", 0.5704, 0.6955, 0.7589], ["O", 0.0396, 0.7915, 0.2414], ["O", 0.7947, 0.2621, 0.5401], ["Al", 0.546, 0.5817, 0.171], ["O", 0.8341, 0.0547, 0.4281], ["Ga", 0.6497, 0.1429, 0.9289], ["Ga", 0.3155, 0.5897, 0.7267], ["O", 0.0503, 0.6957, 0.4561], ["O", 0.2456, 0.1805, 0.2443], ["Al", 0.5363, 0.287, 0.1423], ["O", 0.1754, 0.3546, 0.8382], ["Ga", 0.1592, 0.9424, 0.6087], ["O", 0.8515, 0.8346, 0.5461], ["O", 0.857, 0.9089, 0.8087], ["O", 0.2415, 0.6553, 0.6031], ["O", 0.6328, 0.9944, 0.8527], ["O", 0.0537, 0.1193, 0.1005], ["Al", 0.9779, 0.0479, 0.4369], ["O", 0.175, 0.9164, 0.0437], ["Ga", 0.3291, 0.9162, 0.031], ["O", 0.4017, 0.591, 0.1753], ["Al", 0.9379, 0.2971, 0.5301], ["O", 0.6773, 0.455, 0.3716], ["O", 0.73, 0.2292, 0.2956], ["Ga", 0.789, 0.2394, 0.1475], ["O", 0.2557, 0.4308, 0.2162], ["Al", 0.7191, 0.9257, 0.7573], ["Ga", 0.9768, 0.6689, 0.3181], ["O", 0.8127, 0.1246, 0.9678], ["Al", 0.9757, 0.3893, 0.279], ["Al", 0.1012, 0.8981, 0.3324], ["O", 0.3076, 0.5047, 0.0051], ["Ga", 0.0622, 0.6564, 0.8091], ["Al", 0.2573, 0.3919, 0.5479], ["O", 0.9356, 0.8913, 0.059], ["O", 0.3283, 0.442, 0.6837], ["Al", 0.5576, 0.9854, 0.5459], ["Ga", 0.0263, 0.3747, 0.7855], ["Ga", 0.709, 0.5811, 0.9401], ["O", 0.4346, 0.6821, 0.6884], ["O", 0.0225, 0.6467, 0.6589], ["Al", 0.1482, 0.1595, 0.5845], ["O", 0.2196, 0.0658, 0.5049], ["Al", 0.1008, 0.1528, 0.2368], ["O", 0.1433, 0.4688, 0.5068], ["Ga", 0.7506, 0.3352, 0.407], ["O", 0.0438, 0.0397, 0.3077], ["O", 0.055, 0.8664, 0.6945], ["O", 0.1688, 0.6668, 0.1035], ["O", 0.9017, 0.3431, 0.1519], ["Ga", 0.073, 0.8007, 0.0788], ["O", 0.6223, 0.0301, 0.2656], ["Ga", 0.4932, 0.9296, 0.8091], ["O", 0.3786, 0.2239, 0.8199], ["Al", 0.2895, 0.3158, 0.7587], ["O", 0.6063, 0.8647, 0.4676], ["O", 0.0253, 0.044, 0.9037], ["O", 0.9894, 0.3648, 0.6443], ["Al", 0.3528, 0.7445, 0.5704], ["O", 0.3853, 0.7796, 0.0261], ["Al", 0.7563, 0.0809, 0.3013], ["O", 0.9066, 0.3692, 0.4018], ["Ga", 0.7605, 0.1138, 0.5655], ["Al", 0.612, 0.7741, 0.9964], ["O", 0.0199, 0.1756, 0.5047], ["O", 0.4426, 0.016, 0.4319], ["O", 0.6026, 0.6564, 0.287], ["O", 0.4788, 0.9428, 0.6588], ["O", 0.9356, 0.3084, 0.8872], ["O", 0.8362, 0.6422, 0.329], ["O", 0.2394, 0.9093, 0.3274], ["O", 0.5157, 0.1151, 0.0034], ["O", 0.3961, 0.0074, 0.1461], ["O", 0.0822, 0.441, 0.0502], ["O", 0.0239, 0.5141, 0.8577], ["O", 0.7495, 0.7412, 0.9468], ["O", 0.3736, 0.9788, 0.8894], ["Ga", 0.9325, 0.4165, 0.0065], ["Ga", 0.8776, 0.8162, 0.9309], ["O", 0.6197, 0.8878, 0.0813], ["Ga", 0.1729, 0.4824, 0.9286], ["Ga", 0.9176, 0.0457, 0.0524], ["Ga", 0.9841, 0.0015, 0.7591], ["O", 0.086, 0.2925, 0.2923], ["O", 0.8389, 0.0916, 0.1825], ["O", 0.8168, 0.506, 0.0076], ["Ga", 0.9838, 0.782, 0.5755], ["Ga", 0.7148, 0.7894, 0.5562], ["O", 0.2829, 0.8729, 0.5615], ["O", 0.6628, 0.6555, 0.4968], ["O", 0.5278, 0.4331, 0.1616], ["O", 0.4808, 0.1927, 0.2474], ["O", 0.2142, 0.6155, 0.8368], ["O", 0.6703, 0.7898, 0.7044], ["O", 0.2214, 0.2738, 0.6306], ["O", 0.695, 0.9948, 0.6295], ["O", 0.3919, 0.2911, 0.0896], ["Al", 0.3518, 0.1568, 0.1516], ["Al", 0.3831, 0.1265, 0.9214], ["O", 0.0301, 0.5283, 0.2645], ["O", 0.6576, 0.2536, 0.0715], ["Ga", 0.5444, 0.7308, 0.4094], ["O", 0.046, 0.9189, 0.4759], ["Al", 0.3749, 0.4404, 0.1286], ["O", 0.4061, 0.7219, 0.4427], ["Al", 0.1139, 0.5999, 0.551], ["Al", 0.7139, 0.5934, 0.3731], ["Ga", 0.8358, 0.2, 0.8282], ["Al", 0.2348, 0.3189, 0.3094], ["O", 0.0143, 0.7423, 0.9283], ["O", 0.881, 0.1146, 0.7043], ["O", 0.3113, 0.3341, 0.4308], ["O", 0.5327, 0.7892, 0.8676], ["O", 0.2679, 0.1222, 0.0123], ["Al", 0.308, 0.9681, 0.4432], ["O", 0.1154, 0.0682, 0.6926], ["Ga", 0.3175, 0.6569, 0.0636], ["O", 0.6013, 0.6337, 0.0478], ["Ga", 0.5475, 0.0044, 0.1257], ["Al", 0.1365, 0.0569, 0.9987], ["Ga", 0.1429, 0.5268, 0.1673]]}, "run_times": ["r²SCAN and HSE06 on the channel in our DFT code, 2 runs (3 to 12 atoms): 17 to 235 s each on 16 vCPUs (AMD EPYC, Intel Xeon).", "melt, quench and vibrations of the glass with PET-MAD, 6 runs (125 atoms): 2,563 to 3,198 s each on 4 vCPUs (AMD EPYC).", "r²SCAN relaxation of the glass in our DFT code, 6 runs (125 atoms): 83 to 258 s each on 16 vCPUs (AMD EPYC).", "levels of the glass in our DFT code, once with HSE06 and twice with dielectric-dependent PBE0, 6 runs (125 atoms): 264 to 330 s each on 16 vCPUs (AMD EPYC).", "melt and quench of the film with PET-MAD, 16 runs (182 atoms): 2,465 to 5,825 s each on 4 vCPUs (AMD EPYC).", "relaxation of the sheet on the film with PET-MAD and D3, 16 runs (218 atoms): 410 to 1,453 s each on 4 vCPUs (AMD EPYC).", "r²SCAN+rVV10 relaxation of the stack in our DFT code, 16 runs (218 atoms): 96 to 310 s each on 16 vCPUs (AMD EPYC, Intel Xeon)."]}